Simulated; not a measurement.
{"formula": "Cr5As", "space_group": "C2/m", "property": "orbital make-up of the electronic states", "method": {"name": "r²SCAN, with Löwdin's projections of the states", "program": "our DFT code", "known_error": "In our tests on 61 crystals, our DFT code and VASP agreed within 0.05 eV on a centre and 1 point on a share nine times in ten, but another choice of orbitals often changes a share by 10 to 60% of itself, and typically moves a centre by 0.1 eV, or by 0.3 for an early metal's d and 0.7 for a metal's p."}, "notes": ["Our DFT code projects the states on free atoms' orbitals, made orthogonal by Löwdin's method, and our own script averages over energy, so counts and shares are approximate.", "A shell's centre is the mean energy of the middle 80% of its filled states, over all its element's atoms, and its marks are the means around their 10% and 90% points. Its count includes its share of the bonds, so a formally empty shell has one too.", "Energies are from the Fermi level, and states are counted down to −17 eV. A shell may have gaps between its marks, so its centre is a mean and needn't be a level. Weight in a distant band can pull a mark far out, and the centre too.", "Densities of states are of both spins, and are converged to about 5%, except beside narrow peaks and in dips. Those at the Fermi level are averaged over about 0.1 eV, so beside a steep edge they take in its tail.", "The rest of the states lies in shells that aren't named, such as most elements' outer s, or in no orbital, as between the atoms. Most metals' empty p shells aren't projected on, so their neighbours' counts and shares take in part of that weight.", "The remaining notes are on the crystal's structure and ground state.", "r²SCAN puts the magnetic metals Cr, Fe and Co too low in energy beside many of their compounds, so one that has been made can seem unstable, most of all where that element is among its competing phases.", "r²SCAN can give a metal moments that are too large, or that the real one lacks, and can choose the wrong order.", "r²SCAN's large moments on Cr made several metals' volumes over 5% too large in our tests."], "structure": {"cell": {"a": 9.205, "b": 3.349, "c": 5.793, "beta": 108.48}, "sites": [["Cr", "2a", 0, 0, 0], ["Cr", "4i", 0.3317, 0, 0.666], ["Cr", "4i", 0.3323, 0, 0.1657], ["As", "2c", 0, 0, 0.5]], "relaxed_in": "r²SCAN", "starting_structure": "a calculated one from the Alexandria database"}, "values": {"filled_shells": {"Cr 3d": {"electrons_per_atom": 5.0, "centre_eV": -2.38, "lower_mark_eV": -4.2, "upper_mark_eV": -1.1}, "As 4s": {"electrons_per_atom": 1.6, "centre_eV": -12.1, "lower_mark_eV": -13.3, "upper_mark_eV": -4.4}, "As 4p": {"electrons_per_atom": 3.8, "centre_eV": -4.84, "lower_mark_eV": -6.7, "upper_mark_eV": -1.7}}, "states_at_the_fermi_level_per_eV_per_atom": 0.32, "mean_states_per_eV_per_atom_in_ranges_from_the_fermi_level": {"−1.5 to 0 eV": 0.64, "−0.3 to 0 eV": 0.37, "0 to 0.3 eV": 0.33, "0 to 1.5 eV": 0.9}, "shares_at_the_fermi_level_percent": {"Cr 3d": 71, "As 4p": 9, "As 4s": 2, "the rest": 18}, "states_at_the_fermi_level_per_eV_per_atom_of_its_element": {"Cr 3d": 0.27, "As 4s": 0.043, "As 4p": 0.17}}, "ground_state": {"method": "r²SCAN", "program": "our DFT code", "energy_above_hull_meV_per_atom": 170, "magnetic_order": "antiferromagnetic"}, "notes_on_the_results": {"notes": ["Within 1.5 eV of the Fermi level the density of states, per eV and atom and averaged over about 0.1 eV, is highest (1.62) at the lower end of that range. Within 1.5 eV of the Fermi level it is lowest (0.32) at the Fermi level."]}, "run_times": {"this_property": ["Our DFT code, r²SCAN single point with density of states (12 atoms, 308 k-points, 1,920-point k-mesh for the density of states, spin-polarised): 2.3 min on 16 vCPUs (Intel Xeon)."]}}